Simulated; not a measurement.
{"formula": "Ag2RuO4", "space_group": "Pnma", "property": "altermagnetism and spin splitting", "method": {"name": "r²SCAN", "program": "dft", "known_error": "Its classing of a given order agreed with a second analysis for all 137 antiferromagnets in our tests, so it is as sure as the calculated order and structure."}, "notes": ["The remaining notes are on the crystal's structure and ground state.", "r²SCAN can choose the wrong magnetic order, or give one to a crystal that really has none."], "caution": "The crystal's structure or ground state is in some doubt; see the notes after the results.", "values": {"is_altermagnet": false, "largest_spin_moment_within_a_sphere_μB": 0.76, "best_other_order_less_best_altermagnet_meV_per_magnetic_atom": -17}, "structure": {"cell": {"a": 7.074, "b": 9.338, "c": 5.492}, "sites": [["Ag", "8d", 0.0372, 0.0764, 0.2237], ["Ru", "4c", 0.2543, 0.25, 0.7527], ["O", "4c", 0.0032, 0.25, 0.9185], ["O", "4c", 0.3531, 0.25, 0.0475], ["O", "8d", 0.2049, 0.0804, 0.6141]], "relaxed_in": "r²SCAN", "starting_structure": "a calculated one from the Open Quantum Materials Database"}, "ground_state": {"method": "r²SCAN", "program": "dft", "energy_above_hull_meV_per_atom": 0, "magnetic_order": "antiferromagnetic"}, "notes_on_the_results": {"notes": ["In the calculated order, spins are parallel out to 3.54 Å, and opposed in all of the Ru–Ru pairs at 5.42 Å and in none at 5.49 Å. The real crystal's pattern can be another.", "It isn't an altermagnet, since an inversion takes one spin's atoms to the other's, which makes the two spins' bands the same at every k-point. Of the orders that were searched, the best altermagnet lies 17 meV per Ru higher. That compares the best order of each sort on the structure and k-points of the search's rougher runs, and so leaves out what each gains by relaxing.", "The remaining notes are on the crystal's structure and ground state.", "Without a U, the gap in r²SCAN of a compound with moments on an open d shell can be several times too narrow.", "The ground state leaves out spin–orbit coupling, which is strong on Ru, and can change or remove the moments, and with them the order and any gap."]}}